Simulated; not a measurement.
{"material": "amorphous In₂O₃", "defect": "Pt in place of In", "method": "These results are calculated by density functional theory, in the hybrid HSE06 unless a key names another functional. The film is modelled by 6 periodic cells, with no surface, which were chosen from 8 for a low energy and a wide gap. First the learned potential PET-MAD-S 1.6 quenched them from the melt at about 60 K/ps, with springs to keep hot anions from pairing. r²SCAN then aged each by keeping whichever of over 100 local disturbances lowered it, and r²SCAN+rVV10 relaxed it to zero stress. Plain r²SCAN then relaxed its atoms once more. Each site is a random In atom of a cell. The film only relaxes about the defect, and isn't melted or annealed with it, so an impurity that was there during growth may be bonded otherwise. Our plane-wave PAW DFT code relaxed each charge at fixed volume and spin, first in r²SCAN (500 eV) from distorted starts and from the neighbouring charges' structures, and then in HSE06 (450 eV) from the best of those, at the k-point (¼, ¼, ¼), with Γ too for the band edges. Spin–orbit coupling and zero-point motion are left out. Charged cells have Kumagai and Oba's correction, and vertical levels that of Gake et al., both in our own code, with the film's dielectric constants from perturbation theory in r²SCAN, at Γ in one to three of its cells.", "known_error": "In our tests, mostly on vacancies, H and main-group guests in oxides and nitrides, a site's thermodynamic level in HSE06 moved by 0.05 eV in VASP at the same structures (root mean square), by 0.2 in a cell four times as large, and by 0.2 with 60% more starts, which moved a mean of six sites by 0.1. Most hardly moved, and a few by 1 eV or more. Those starts moved HSE06's vertical levels by 0.4 eV, and formation energies in both HSE06 and r²SCAN by 0.2, apart from two sites in Si₃N₄. Where we compared them, HSE06's gaps of such cells lay from about 1.5 eV under measured ones (SiO₂ and AlN) to about 1 over (Nb₂O₅), so whether a level near an edge is in a real film's gap isn't settled.", "check_against_measurements": "In HSE06, eleven vertical levels in amorphous oxides were 0.9 eV from measured absorption, photoemission and detrapping energies (root mean square), which misses our bar of 0.6, though an absorption also has the attraction that these leave out. The error in a change was 1.2 eV, against 2.1 for predicting none. HSE06's thermodynamic levels in two silicate glasses failed against redox potentials in melts: under 80% of pairs were in order, and changes were worse than predicting none. A melt compensates each charge and these cells don't, and the errors follow the defect's charge, by about 1 eV for each unit.", "definitions": "A level is the Fermi level at which two relaxed charges are equal in energy, whatever barrier lies between them. A vertical level keeps the atoms of its first charge, and has no attraction between electron and hole. Each method's edges are its own highest filled and lowest empty levels of the same cell with nothing added. They can be tail states, and they and the film's own traps can lie on the miscoordinated atoms that a fast quench leaves. U is the level at which a charge gains an electron less that at which it loses one. It is given only at sites where every carrier is on or beside the defect, and the spin on the Pt changes in both steps with no bond between anions made or broken, so its mean needn't be the difference of the mean levels. A carrier counts as spread if under about half of it lies in a sphere of 15 atoms' volume. So small a cell can't hold a shallow, hydrogen-like state. A state with no unpaired electron is spin-restricted. Each method has its own state of each charge, which is the lowest that it found, except that one with a spread carrier has to be 0.7 eV lower to count, and one with a carrier trapped elsewhere 0.5 eV. Charges that weren't tried can be lower, as the film itself can trap further carriers. A bond is any contact within 0.45 Å of the covalent radii's sum that no third atom bridges at over 80°. Formation energies have the Fermi level at the method's own valence edge, and exchange atoms with fcc Pt and tetragonal In. They leave out what the glass itself gained, where undoing the defect shows a gain. If the Pt held all the change, its formal valence would be the charge plus 3. An atom's spin or share is that in its Voronoi cell.", "charges_tried": ["+1", "0", "−1", "−2", "−3"], "site": "3 of 6", "place_angstrom": [7.52, 0.49, 6.23], "bonds_of_the_In_that_was_there_in_r2scan": "O at 2.13, O at 2.13, O at 2.29, O at 2.30, O at 2.33, O at 2.38, O at 2.39 Å", "the_host_cells_atoms_by_number_of_bonds_in_r2scan": {"In": {"5": 12, "6": 27, "7": 3}, "O": {"3": 9, "4": 54}}, "structure_before_relaxing_made_from_the_r2scan_host": {"lattice_angstrom": [[11.157, -0.24, 0.018], [-0.244, 11.034, -0.193], [0.017, -0.194, 11.084]], "positions_angstrom": {"In1": [0.47, 8.95, 3.51], "In2": [3.55, 8.64, 10.26], "In3": [1.09, 5.48, 7.4], "In4": [9.21, 4.5, 9.95], "In5": [7.95, 6.46, 6.85], "In6": [1.01, 10.67, 9.83], "In7": [0.74, 6.39, 1.38], "In8": [0.86, 4.03, 4.41], "In9": [8.56, 1.21, 9.35], "In10": [11.67, 1.39, 7.48], "In11": [6.11, 6.5, 10.21], "In12": [6.25, 3.25, 8.93], "In13": [3.61, 3.58, 2.26], "In14": [5.99, 6.28, 3.59], "In15": [4.14, 3.35, 5.49], "In16": [9.55, 10.64, 0.84], "In17": [5.46, 0.88, 3.47], "In18": [9.49, 3.65, 6.98], "In19": [9.84, 6.18, 4.03], "In20": [6.58, 3.97, 1.04], "In21": [2.51, 0.36, 5.22], "In22": [6.46, 9.7, 0.56], "In23": [8.75, 7.3, 1.02], "In24": [5.17, 8.95, 5.55], "In25": [7.95, 8.87, 3.91], "In26": [1.12, 2.9, 10.88], "In27": [4.37, 0.89, 0.36], "In28": [7.74, 9.24, 8.67], "In29": [1.61, 0.7, 2.09], "In30": [5.0, 0.0, 8.32], "In31": [10.63, 7.41, 9.22], "In32": [3.22, 5.49, 10.63], "In33": [4.6, 6.03, 7.37], "In34": [2.7, 6.57, 4.72], "In35": [7.37, 3.56, 4.64], "In36": [2.17, 9.01, 7.15], "In37": [3.51, 8.71, 2.14], "In38": [9.76, 3.06, 2.04], "In39": [10.11, 0.87, 4.12], "In40": [3.2, 2.87, 8.47], "In41": [10.21, 9.56, 6.38], "O42": [4.48, 7.74, 3.77], "O43": [10.48, 7.41, 2.28], "O44": [2.34, 7.29, 11.41], "O45": [11.59, 2.15, 3.17], "O46": [0.45, 10.48, 7.79], "O47": [2.77, 2.06, 6.6], "O48": [2.87, 4.49, 3.97], "O49": [7.67, 5.64, 0.16], "O50": [9.03, -0.25, 7.83], "O51": [0.63, 6.06, 5.23], "O52": [3.76, 10.48, 6.22], "O53": [8.0, 10.67, 10.46], "O54": [8.98, 1.17, 2.35], "O55": [1.64, 1.67, 9.26], "O56": [5.71, 4.85, 5.12], "O57": [0.26, 1.12, 0.41], "O58": [8.79, 10.46, 4.99], "O59": [6.82, 1.4, 8.03], "O60": [1.27, 7.44, 8.21], "O61": [9.19, 7.98, 7.71], "O62": [7.86, 4.43, 8.14], "O63": [9.8, 8.12, 4.79], "O64": [3.57, 1.82, 3.9], "O65": [5.04, 8.04, 0.63], "O66": [2.92, 9.96, 8.8], "O67": [5.2, 10.19, 10.09], "O68": [8.83, 2.22, 5.49], "O69": [5.4, 2.26, 1.7], "O70": [1.91, 7.46, 2.98], "O71": [3.68, 7.68, 6.34], "O72": [5.12, 5.07, 2.12], "O73": [2.73, 2.16, 1.0], "O74": [2.94, 5.16, 6.44], "O75": [2.05, 4.72, 1.01], "O76": [7.92, 3.87, 2.69], "O77": [4.59, 1.72, 9.54], "O78": [6.85, 7.59, 5.31], "O79": [4.83, 3.87, 7.57], "O80": [2.47, 10.46, 0.33], "O81": [7.9, 6.83, 2.96], "O82": [4.1, 6.83, 9.28], "O83": [-0.35, 10.62, 2.59], "O84": [10.3, 5.34, 8.24], "O85": [6.23, 9.78, 7.26], "O86": [6.24, 10.34, 4.36], "O87": [10.07, 2.36, 8.57], "O88": [10.81, 4.73, 2.88], "O89": [7.68, 2.82, 10.48], "O90": [2.0, 4.4, 9.26], "O91": [10.4, 3.61, 0.18], "O92": [8.73, 5.08, 5.48], "O93": [10.6, 9.11, 10.46], "O94": [0.36, 3.59, 6.43], "O95": [6.38, 6.82, 8.09], "O96": [7.57, 8.02, 10.38], "O97": [6.04, 2.02, 5.14], "O98": [8.12, 9.28, 1.8], "O99": [5.14, -0.52, 1.96], "O100": [1.11, 9.32, 5.44], "O101": [5.18, 4.52, 10.42], "O102": [0.42, 0.77, 5.58], "O103": [10.32, 6.18, 10.9], "O104": [2.32, 10.29, 3.16], "Pt105": [7.52, 0.49, 6.23]}}, "gap_in_hse06_ev": 2.2, "gap_in_r2scan_ev": 1.2, "levels": [{"charges": "+1/0", "above_valence_edge_in_hse06_ev": 2.6, "below_conduction_edge_in_hse06_ev": -0.41, "above_valence_edge_in_r2scan_ev": 1.96, "notes_on_hse06": ["Here it lies above the conduction edge, so charge 0 is at best metastable."]}, {"charges": "0/−1", "above_valence_edge_in_hse06_ev": 1.98, "below_conduction_edge_in_hse06_ev": 0.22, "above_valence_edge_in_r2scan_ev": 1.37, "notes_on_hse06": ["Here neither charge is the lowest anywhere in the gap."]}, {"charges": "−1/−2", "above_valence_edge_in_hse06_ev": null, "below_conduction_edge_in_hse06_ev": null, "notes_on_hse06": ["Here there is no value, as a carrier is spread over the cell at charge −2."]}, {"charges": "−2/−3", "above_valence_edge_in_hse06_ev": null, "below_conduction_edge_in_hse06_ev": null, "notes_on_hse06": ["Here there is no value, as a carrier is spread over the cell at charge −2 and −3."]}, {"charges": "+1/−1", "above_valence_edge_in_hse06_ev": 2.29, "below_conduction_edge_in_hse06_ev": -0.09, "above_valence_edge_in_r2scan_ev": 1.67, "notes_on_hse06": ["Here it lies above the conduction edge, so charge −1 is at best metastable."]}], "vertical_levels": [{"from_charge": "0", "to_charge": "+1", "above_valence_edge_in_hse06_ev": 0.63, "below_conduction_edge_in_hse06_ev": 1.57}, {"from_charge": "−1", "to_charge": "0", "above_valence_edge_in_hse06_ev": 0.91, "below_conduction_edge_in_hse06_ev": 1.29}], "u_by_charge_in_hse06_ev": {"0": -0.63}, "gained_by_the_glass_itself_in_hse06_ev": 0.06, "gained_by_the_glass_itself_in_r2scan_ev": 0.03, "states_in_hse06": [{"charge": "+1", "unpaired_electrons": 0, "carriers": "on or beside the defect", "lowest_of_the_charges_tried_at_fermi_levels": "throughout the gap", "formation_energy_in_r2scan_ev": 1.98, "correction_included_in_hse06_ev": 0.2, "bonds_of_the_added_Pt": "O at 1.98, O at 1.99, O at 2.00, O at 2.02, O at 2.05, O at 2.07 Å", "unpaired_electrons_tried_in_either_method": [0, 2, 4], "starts": {"HSE06": 1, "r²SCAN": 13}, "largest_force_ev_per_angstrom": 0.017, "relaxed_positions_of_atoms_that_moved_over_0.15_angstrom": {"In2": [3.38, 8.64, 10.4], "In14": [6.0, 6.19, 3.73], "In15": [3.99, 3.61, 5.49], "In17": [5.64, 0.86, 3.45], "In21": [2.73, 0.54, 5.18], "In31": [10.86, 7.34, 9.36], "In32": [3.07, 5.49, 10.51], "In33": [4.56, 6.14, 7.5], "In34": [2.55, 6.8, 4.72], "In35": [7.47, 3.37, 4.72], "In37": [3.81, 8.9, 2.48], "In41": [10.1, 9.44, 6.45], "O42": [4.43, 7.55, 3.97], "O44": [1.83, 7.2, 10.86], "O56": [5.81, 4.59, 5.07], "O58": [8.6, 10.52, 5.02], "O60": [1.2, 7.43, 7.99], "O64": [3.91, 1.98, 4.05], "O65": [4.85, 8.13, 0.76], "O68": [8.93, 2.05, 5.75], "O70": [2.04, 7.6, 2.71], "O71": [3.89, 7.86, 6.62], "O74": [2.96, 5.38, 6.36], "O76": [7.93, 3.73, 2.75], "O82": [4.12, 6.89, 9.42], "O85": [6.44, 10.04, 7.12], "O86": [5.96, 9.87, 3.89], "O97": [6.52, 1.54, 5.21], "O99": [5.15, -0.36, 1.86], "O100": [1.6, 8.7, 5.21], "O102": [0.54, 0.49, 5.51], "O104": [2.43, 10.47, 3.19], "Pt105": [7.78, 0.56, 6.5]}}, {"charge": "0", "unpaired_electrons": 1, "carriers": "on or beside the defect", "formation_energy_in_r2scan_ev": 3.94, "bonds_of_the_added_Pt": "O at 2.00, O at 2.01, O at 2.02, O at 2.06, O at 2.39 Å", "atoms_with_most_spin": [{"atom": "Pt105", "spin": 0.65}, {"atom": "O68", "spin": 0.18, "from_the_added_atom_angstrom": 2.4, "bonds": "In at 2.13, In at 2.14, In at 2.23, Pt at 2.39 Å"}, {"atom": "O85", "spin": 0.13, "from_the_added_atom_angstrom": 2.6, "bonds": "In at 2.09, In at 2.09, In at 2.13 Å"}], "other_minima": [{"uncorrected_energy_over_this_in_hse06_ev": 0.28, "unpaired_electrons": 1}], "unpaired_electrons_tried_in_either_method": [1, 3], "starts": {"HSE06": 2, "r²SCAN": 12}, "largest_force_ev_per_angstrom": 0.01, "relaxed_positions_of_atoms_that_moved_over_0.15_angstrom": {"In2": [3.39, 8.65, 10.44], "In15": [4.02, 3.58, 5.5], "In17": [5.66, 0.86, 3.5], "In21": [2.73, 0.51, 5.2], "In24": [5.27, 8.94, 5.69], "In31": [10.8, 7.35, 9.32], "In32": [3.09, 5.49, 10.54], "In33": [4.54, 6.12, 7.52], "In34": [2.56, 6.83, 4.77], "In35": [7.52, 3.43, 4.64], "In37": [3.79, 8.9, 2.5], "In41": [10.07, 9.49, 6.44], "O42": [4.43, 7.56, 3.98], "O44": [1.88, 7.19, 10.92], "O56": [5.83, 4.6, 5.03], "O58": [8.63, 10.55, 4.99], "O60": [1.21, 7.43, 8.03], "O64": [3.9, 1.95, 4.07], "O65": [4.85, 8.12, 0.8], "O68": [9.14, 2.28, 5.44], "O70": [2.02, 7.6, 2.75], "O71": [3.82, 7.79, 6.56], "O74": [2.96, 5.33, 6.38], "O82": [4.12, 6.91, 9.43], "O85": [6.25, 9.72, 7.42], "O86": [5.97, 9.88, 3.98], "O87": [10.11, 2.2, 8.46], "O95": [6.4, 6.67, 8.21], "O96": [7.43, 8.02, 10.49], "O97": [6.56, 1.64, 5.17], "O100": [1.57, 8.72, 5.24], "O102": [0.55, 0.51, 5.51], "O104": [2.4, 10.46, 3.21], "Pt105": [7.77, 0.6, 6.47]}}, {"charge": "−1", "unpaired_electrons": 0, "carriers": "on or beside the defect", "formation_energy_in_r2scan_ev": 5.31, "correction_included_in_hse06_ev": 0.05, "bonds_of_the_added_Pt": "O at 2.00, O at 2.01, O at 2.02, O at 2.04 Å", "unpaired_electrons_tried_in_either_method": [0, 2], "starts": {"HSE06": 1, "r²SCAN": 14}, "largest_force_ev_per_angstrom": 0.019, "relaxed_positions_of_atoms_that_moved_over_0.15_angstrom": {"In2": [3.4, 8.66, 10.45], "In8": [0.71, 4.0, 4.38], "In10": [11.78, 1.33, 7.35], "In11": [6.03, 6.46, 10.34], "In15": [4.02, 3.6, 5.5], "In17": [5.74, 0.89, 3.53], "In21": [2.77, 0.52, 5.2], "In24": [5.31, 8.96, 5.75], "In28": [7.72, 9.15, 8.8], "In31": [10.77, 7.34, 9.32], "In33": [4.53, 6.14, 7.52], "In34": [2.54, 6.8, 4.77], "In35": [7.62, 3.53, 4.54], "In37": [3.77, 8.91, 2.51], "In41": [10.04, 9.51, 6.46], "O42": [4.43, 7.58, 3.97], "O44": [1.9, 7.19, 10.95], "O45": [11.73, 2.11, 3.08], "O46": [0.43, 10.4, 7.66], "O50": [8.89, -0.37, 7.81], "O56": [5.84, 4.6, 4.98], "O58": [8.71, 10.63, 4.98], "O60": [1.22, 7.42, 8.06], "O62": [7.96, 4.26, 8.07], "O63": [9.84, 8.27, 4.8], "O64": [3.98, 1.94, 4.11], "O65": [4.85, 8.12, 0.82], "O67": [5.11, 10.23, 10.24], "O68": [9.61, 2.77, 4.87], "O70": [2.01, 7.6, 2.76], "O71": [3.79, 7.77, 6.52], "O74": [2.96, 5.33, 6.39], "O82": [4.13, 6.91, 9.43], "O85": [6.01, 9.38, 7.7], "O86": [6.02, 9.92, 4.06], "O87": [10.09, 2.14, 8.38], "O94": [0.52, 3.58, 6.49], "O95": [6.42, 6.48, 8.24], "O96": [7.42, 8.01, 10.53], "O97": [6.78, 1.73, 5.08], "O99": [5.16, -0.37, 2.0], "O100": [1.53, 8.69, 5.25], "O102": [0.61, 0.56, 5.48], "O104": [2.4, 10.45, 3.22], "Pt105": [7.8, 0.62, 6.45]}}, {"charge": "−2", "unpaired_electrons": 1, "carriers": "some spread over the cell", "bonds_of_the_added_Pt": "O at 2.00, O at 2.01, O at 2.02, O at 2.04 Å", "atoms_with_most_spin": [{"atom": "In37", "spin": 0.02, "from_the_added_atom_angstrom": 6.0, "bonds": "O at 2.08, O at 2.17, O at 2.19, O at 2.21, O at 2.21 Å"}], "unpaired_electrons_tried_in_either_method": [1, 3], "starts": {"HSE06": 2, "r²SCAN": 14}, "largest_force_ev_per_angstrom": 0.016, "relaxed_positions_of_atoms_that_moved_over_0.15_angstrom": {"In2": [3.4, 8.66, 10.45], "In8": [0.71, 4.0, 4.37], "In10": [11.78, 1.33, 7.34], "In11": [6.02, 6.47, 10.35], "In15": [4.03, 3.6, 5.5], "In17": [5.75, 0.89, 3.52], "In21": [2.78, 0.53, 5.19], "In24": [5.31, 8.96, 5.75], "In28": [7.71, 9.14, 8.8], "In31": [10.78, 7.34, 9.32], "In33": [4.54, 6.14, 7.51], "In34": [2.55, 6.8, 4.76], "In35": [7.62, 3.54, 4.55], "In37": [3.77, 8.91, 2.5], "In41": [10.04, 9.5, 6.46], "O42": [4.44, 7.58, 3.97], "O44": [1.9, 7.19, 10.94], "O45": [11.72, 2.12, 3.07], "O46": [0.44, 10.4, 7.66], "O50": [8.88, -0.37, 7.82], "O56": [5.84, 4.61, 4.98], "O58": [8.72, 10.63, 4.98], "O60": [1.22, 7.43, 8.05], "O62": [7.96, 4.26, 8.07], "O63": [9.84, 8.27, 4.79], "O64": [3.98, 1.95, 4.1], "O65": [4.86, 8.11, 0.81], "O67": [5.11, 10.23, 10.23], "O68": [9.61, 2.77, 4.87], "O70": [2.02, 7.59, 2.76], "O71": [3.8, 7.77, 6.52], "O74": [2.97, 5.33, 6.39], "O78": [6.92, 7.56, 5.44], "O82": [4.13, 6.91, 9.43], "O85": [6.01, 9.38, 7.69], "O86": [6.02, 9.93, 4.05], "O87": [10.09, 2.13, 8.37], "O91": [10.35, 3.51, 0.07], "O94": [0.52, 3.58, 6.48], "O95": [6.43, 6.49, 8.25], "O96": [7.43, 8.01, 10.53], "O97": [6.78, 1.74, 5.08], "O100": [1.54, 8.69, 5.25], "O102": [0.62, 0.57, 5.47], "O104": [2.39, 10.45, 3.21], "Pt105": [7.8, 0.62, 6.45]}}, {"charge": "−3", "unpaired_electrons": 0, "carriers": "some spread over the cell", "bonds_of_the_added_Pt": "O at 2.01, O at 2.01, O at 2.02, O at 2.04 Å", "unpaired_electrons_tried_in_either_method": [0, 2], "starts": {"HSE06": 2, "r²SCAN": 14}, "largest_force_ev_per_angstrom": 0.015, "relaxed_positions_of_atoms_that_moved_over_0.15_angstrom": {"In2": [3.4, 8.66, 10.44], "In8": [0.7, 4.0, 4.37], "In10": [11.79, 1.33, 7.34], "In11": [6.02, 6.48, 10.36], "In15": [4.02, 3.61, 5.49], "In17": [5.75, 0.9, 3.52], "In21": [2.78, 0.53, 5.18], "In24": [5.31, 8.97, 5.74], "In28": [7.71, 9.14, 8.8], "In31": [10.78, 7.34, 9.32], "In33": [4.55, 6.14, 7.51], "In34": [2.55, 6.79, 4.76], "In35": [7.62, 3.54, 4.55], "In37": [3.77, 8.9, 2.5], "In41": [10.04, 9.51, 6.46], "O42": [4.44, 7.59, 3.97], "O44": [1.89, 7.2, 10.94], "O45": [11.72, 2.12, 3.07], "O46": [0.44, 10.4, 7.66], "O50": [8.89, -0.37, 7.82], "O56": [5.84, 4.62, 4.99], "O58": [8.72, 10.64, 4.98], "O60": [1.22, 7.44, 8.05], "O62": [7.95, 4.26, 8.08], "O63": [9.85, 8.28, 4.79], "O64": [3.98, 1.95, 4.09], "O65": [4.87, 8.1, 0.8], "O67": [5.12, 10.23, 10.23], "O68": [9.62, 2.78, 4.86], "O70": [2.02, 7.59, 2.76], "O71": [3.8, 7.77, 6.52], "O74": [2.96, 5.34, 6.39], "O78": [6.93, 7.57, 5.44], "O82": [4.12, 6.92, 9.42], "O85": [6.01, 9.39, 7.69], "O86": [6.03, 9.95, 4.06], "O87": [10.09, 2.13, 8.37], "O91": [10.34, 3.51, 0.07], "O94": [0.52, 3.58, 6.48], "O95": [6.43, 6.5, 8.26], "O96": [7.44, 8.01, 10.54], "O97": [6.77, 1.74, 5.09], "O100": [1.54, 8.68, 5.24], "O102": [0.61, 0.56, 5.46], "O104": [2.39, 10.45, 3.21], "Pt105": [7.8, 0.63, 6.46]}}]}